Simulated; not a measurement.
{"series": "Permittivity and gap: perovskite CaTiO₃ with 1 M for Ca and 1 Na for Ca in 8 formula units, in the lowest arrangement found, stress-free", "what_changes": "M", "about": "These values are gathered from the members' own records, and the series may have further members that aren't given here. A pair of members is compared in the methods that have both. The methods disagree on it if two put it in opposite orders, each by more than any stated margin, and it's otherwise too close to tell if one is within that margin. Signs are counted likewise. A percentage is null where the mean size is within the margin. Agreement between methods doesn't show that they're right.", "quantities": [{"quantity": "1000 over the mean static permittivity", "methods_and_checks": ["DFT in VASP at 0 K, in small ordered cells, from structures that the learned potential PET-MAD proposed. Each functional has its own relaxations. A ferroelectric cell's permittivity is that of one frozen domain. So a dopant or strain that makes it more polar can lower it here, and yet raise it at room temperature, by bringing the Curie point nearer. No such permittivity has a check against measurements. Of the checks against measurements that bear on such cells, r²SCAN+rVV10 passed 2 and missed 3, as the members' records say. It missed the check of changes with doping and alloying. A doped cell is one arrangement in one shape of cell, either of which can decide the sign of a change. Undoped CaTiO₃'s permittivity in r²SCAN+rVV10 is about 290 to 590 along its axes, against a measured 170 at room temperature (quoted by Železný and others)."], "members": [{"member": "Bi", "note": "By formal charges, its ions' shifts give a polarisation in µC/cm² of 12.2 in r²SCAN+rVV10, 13.5 in PBEsol and 8.9 in the LDA. Its own record lists a doubt.", "r²SCAN+rVV10": 4.0, "PBEsol": 3.6, "LDA": 6.1}, {"member": "La", "note": "By formal charges, its ions' shifts give a polarisation in µC/cm² of 11.9 in r²SCAN+rVV10, 13.7 in PBEsol and 8.6 in the LDA. Its own record lists a doubt.", "r²SCAN+rVV10": 5.5, "PBEsol": 5.0, "LDA": 7.1}], "agreement": {"margin": 0.3, "all methods": {"on_each_member's_sign": {"agree": 2, "disagree": 0}, "on_each_pair's_order": {"agree": 1, "disagree": 0}}, "PBEsol against r²SCAN+rVV10": {"on_each_member's_sign": {"agree": 2, "disagree": 0}, "on_each_pair's_order": {"agree": 1, "disagree": 0}, "mean_difference": -0.45, "mean_absolute_difference_as_percent_of_the_mean_size": 9.5, "mean_absolute_difference_in_changes_between_members_as_percent_of_their_mean_size": 6.7}, "LDA against r²SCAN+rVV10": {"on_each_member's_sign": {"agree": 2, "disagree": 0}, "on_each_pair's_order": {"agree": 1, "disagree": 0}, "mean_difference": 1.85, "mean_absolute_difference_as_percent_of_the_mean_size": 38.9, "mean_absolute_difference_in_changes_between_members_as_percent_of_their_mean_size": 33.3}}}, {"quantity": "the permittivity between fields of ±1 MV/cm along the most polarisable axis", "methods_and_checks": ["DFT in VASP at 0 K, in small ordered cells, from structures that the learned potential PET-MAD proposed. Each functional has its own relaxations. Of the checks against measurements that bear on such cells, r²SCAN+rVV10 passed none and missed 1, as the members' records say. A doped cell is one arrangement in one shape of cell, either of which can decide the sign of a change."], "members": [{"member": "Bi", "note": "Its own record lists a doubt.", "r²SCAN+rVV10": 192.0, "PBEsol": 197.0, "LDA": 142.0}, {"member": "La", "note": "Its own record lists a doubt.", "r²SCAN+rVV10": 160.0, "PBEsol": 168.0, "LDA": 133.0}], "agreement": {"margin": 4.3, "all methods": {"on_each_member's_sign": {"agree": 2, "disagree": 0}, "on_each_pair's_order": {"agree": 1, "disagree": 0}}, "PBEsol against r²SCAN+rVV10": {"on_each_member's_sign": {"agree": 2, "disagree": 0}, "on_each_pair's_order": {"agree": 1, "disagree": 0}, "mean_difference": 6.5, "mean_absolute_difference_as_percent_of_the_mean_size": 3.7, "mean_absolute_difference_in_changes_between_members_as_percent_of_their_mean_size": 9.4}, "LDA against r²SCAN+rVV10": {"on_each_member's_sign": {"agree": 2, "disagree": 0}, "on_each_pair's_order": {"agree": 1, "disagree": 0}, "mean_difference": -38.5, "mean_absolute_difference_as_percent_of_the_mean_size": 21.9, "mean_absolute_difference_in_changes_between_members_as_percent_of_their_mean_size": 71.9}}}, {"quantity": "the gap, in eV", "methods_and_checks": ["DFT in VASP at 0 K, in small ordered cells, from structures that the learned potential PET-MAD proposed. Each functional has its own relaxations, but for the hybrids and any G₀W₀, which are on the r²SCAN+rVV10 structures. Of the checks against measurements that bear on such cells, HSE06 passed 1 and missed none, as the members' records say. A doped cell is one arrangement in one shape of cell, either of which can decide the sign of a change."], "members": [{"member": "Bi", "note": "Its own record lists a doubt.", "r²SCAN+rVV10": 2.43, "PBEsol": 2.1, "LDA": 2.01, "HSE06": 3.41, "dielectric-dependent hybrid": 3.36}, {"member": "La", "note": "Its own record lists a doubt.", "r²SCAN+rVV10": 2.82, "PBEsol": 2.43, "LDA": 2.39, "HSE06": 3.97, "dielectric-dependent hybrid": 3.9}], "agreement": {"margin": 0.02, "all methods": {"on_each_member's_sign": {"agree": 2, "disagree": 0}, "on_each_pair's_order": {"agree": 1, "disagree": 0}}, "PBEsol against r²SCAN+rVV10": {"on_each_member's_sign": {"agree": 2, "disagree": 0}, "on_each_pair's_order": {"agree": 1, "disagree": 0}, "mean_difference": -0.36, "mean_absolute_difference_as_percent_of_the_mean_size": 13.7, "mean_absolute_difference_in_changes_between_members_as_percent_of_their_mean_size": 15.4}, "LDA against r²SCAN+rVV10": {"on_each_member's_sign": {"agree": 2, "disagree": 0}, "on_each_pair's_order": {"agree": 1, "disagree": 0}, "mean_difference": -0.425, "mean_absolute_difference_as_percent_of_the_mean_size": 16.2, "mean_absolute_difference_in_changes_between_members_as_percent_of_their_mean_size": 2.6}, "HSE06 against r²SCAN+rVV10": {"on_each_member's_sign": {"agree": 2, "disagree": 0}, "on_each_pair's_order": {"agree": 1, "disagree": 0}, "mean_difference": 1.07, "mean_absolute_difference_as_percent_of_the_mean_size": 40.6, "mean_absolute_difference_in_changes_between_members_as_percent_of_their_mean_size": 43.6}, "dielectric-dependent hybrid against r²SCAN+rVV10": {"on_each_member's_sign": {"agree": 2, "disagree": 0}, "on_each_pair's_order": {"agree": 1, "disagree": 0}, "mean_difference": 1.0, "mean_absolute_difference_as_percent_of_the_mean_size": 38.3, "mean_absolute_difference_in_changes_between_members_as_percent_of_their_mean_size": 38.5}}}]}